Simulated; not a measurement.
{"formula": "NbV2Co9", "space_group": "P4/mmm", "property": "plasma frequency and Fermi velocity", "method": {"name": "r²SCAN", "program": "The DFT code and BoltzTraP2 26.3.1", "known_error": "In our tests on 28 metals, its plasma frequencies missed the measured ones by 13% in the median and were mostly too high, most of all in the magnets Fe and FeSn, at 1.7 and 2.6 times the measured."}, "notes": ["BoltzTraP2 interpolated the bands from 355 irreducible k-points. The sums over the Fermi surface are at 300 K, without spin–orbit coupling. The plasma frequency is Drude's, unscreened. All electrons are taken to have one mean free path λ, which isn't calculated. Correlations that make electrons heavier are left out.", "These are the figures of the magnetic order that is given, and can change much with that order.", "The remaining notes are on the crystal's structure and ground state.", "r²SCAN puts the magnetic metals Cr, Fe and Co too low in energy beside many of their compounds, so one that has been made can seem unstable, most of all where that element is among its competing phases.", "r²SCAN can give a metal moments that are too large, or that the real one lacks, and can choose the wrong order."], "values": {"plasma_frequency_eV": 3.57, "rms_fermi_velocity_1e5_m_per_s": 3.13, "resistivity_times_mean_free_path_1e-16_ohm_m2": 13.8, "lowest_plasma_frequency_eV": 2.67, "highest_plasma_frequency_eV": 3.95, "resistivity_times_mean_free_path_along_best_axis_1e-16_ohm_m2": 10.9, "resistivity_times_mean_free_path_along_worst_axis_1e-16_ohm_m2": 30.0, "spin_polarisation_of_current_percent": -38}, "structure": {"cell": {"a": 3.575, "c": 10.522}, "sites": [["Nb", "1a", 0, 0, 0], ["V", "2g", 0, 0, 0.334], ["Co", "1c", 0.5, 0.5, 0], ["Co", "2e", 0, 0.5, 0.5], ["Co", "2h", 0.5, 0.5, 0.3381], ["Co", "4i", 0, 0.5, 0.1763]], "relaxed_in": "r²SCAN", "starting_structure": "a calculated one from the Alexandria database"}, "ground_state": {"method": "r²SCAN", "program": "dft", "energy_above_hull_meV_per_atom": 48, "magnetic_order": "ferrimagnetic"}, "notes_on_the_results": {"notes": ["The plasma frequency is 3.95 eV in the ab plane and 2.67 along c, with a root mean square of 3.57.", "The resistivity times λ is 10.9 × 10⁻¹⁶ Ω m² in the ab plane and 30.0 along c, with a harmonic mean of 13.8.", "The mean plasma frequency is 1.99 eV for the majority spin and 2.97 eV for the minority spin, which add in squares. In these sums the two spins have 0.03 and 0.53 states per eV and atom, with root-mean-square velocities of 7.90 and 2.66 × 10⁵ m/s. With one relaxation time, the current's spin polarisation is 38%, in favour of the minority spin."]}, "run_times": {"this_property": ["r²SCAN single point with band energies, 5 runs (12 atoms, 726 k-points, spin-polarised): from 16 s (bands at 60 k-points) to 44 s (bands at 320 k-points) on 16 vCPUs (AMD EPYC), summing to 2.4 min.", "BoltzTraP2, band interpolation and Boltzmann transport, 3 runs (12 atoms): from 9 s (26 bands, 60 irreducible k-points) to 12 s (27 bands, 355 irreducible k-points) on 4 vCPUs (Intel Xeon), summing to 31 s.", "Together these used 40 vCPU-minutes."]}}